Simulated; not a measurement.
{"formula": "Ga3AsTe2Se", "space_group": "Cm", "property": "Bader charges", "method": {"name": "r²SCAN+rVV10, with Bader's analysis of the density", "program": "our DFT code", "known_error": "In our tests on over 100 crystals, our DFT code's and VASP's mean charges of an element differed by 0.01 e in the median, and by about 0.3 e at most, in perchlorates, where our DFT code's match a calculation with all the electrons."}, "notes": ["Sites are numbered by element in the order of the structure's list, and are given only where an element's atoms differ by 0.05 e or more.", "A Bader charge is not an oxidation state: in a salt it's usually smaller, and in an alloy it also counts how the atoms share the space.", "Our own script averages the atoms' charges, and gives any maximum of the density on a bond between two like atoms of a non-metal or metalloid to those atoms.", "The values leave out spin–orbit coupling.", "The remaining notes are on the crystal's structure and ground state.", "Without spin–orbit coupling, a narrow gap in r²SCAN+rVV10 of a compound of Sb, Te, Hg or Tl can be too wide as well as too narrow."], "values": {"mean_charges_e": {"Ga": 0.78, "As": -0.73, "Te": -0.44, "Se": -0.72}, "charges_of_unlike_sites_e": {"Ga1": 0.84, "Ga2": 0.81, "Ga3": 0.69}, "mean_basin_volumes_Å3": {"Ga": 16.9, "As": 29.0, "Te": 37.8, "Se": 34.5}}, "structure": {"cell": {"a": 13.361, "b": 4.065, "c": 7.073, "beta": 99.12}, "sites": [["Ga", "2a", 0, 0, 0], ["Ga", "2a", 0.2358, 0, 0.7912], ["Ga", "2a", 0.4863, 0, 0.527], ["As", "2a", 0.4242, 0, 0.8335], ["Te", "2a", 0.6836, 0, 0.5537], ["Te", "2a", 0.9103, 0, 0.3132], ["Se", "2a", 0.1775, 0, 0.0867]], "relaxed_in": "r²SCAN+rVV10", "starting_structure": "a calculated one, made by putting other elements into a structure from the Materials Project or the Crystallography Open Database and relaxing it with the learned potential PET-OMat"}, "ground_state": {"method": "r²SCAN+rVV10", "program": "our DFT code", "energy_above_hull_meV_per_atom": 17, "magnetic_order": "none"}, "run_times": {"this_property": ["Our DFT code, r²SCAN+rVV10 single point with Bader charges (7 atoms, 225 k-points): 34 s on 4 vCPUs (AMD EPYC)."]}}